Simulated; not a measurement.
{"formula": "BaAu2SiTe4", "space_group": "I-42m", "property": "Bader charges", "method": {"name": "r²SCAN+rVV10, with Bader's analysis of the density", "program": "our DFT code", "known_error": "In our tests on over 100 crystals, our DFT code's and VASP's mean charges of an element differed by 0.01 e in the median, and by about 0.3 e at most, in perchlorates, where our DFT code's match a calculation with all the electrons."}, "notes": ["A Bader charge is not an oxidation state: in a salt it's usually smaller, and in an alloy it also counts how the atoms share the space.", "Our own script averages the atoms' charges, and gives any maximum of the density on a bond between two like atoms of a non-metal or metalloid to those atoms.", "Electrons between the atoms, as in an electride, count as an atom's unless the density has a maximum there.", "The values leave out spin–orbit coupling."], "values": {"mean_charges_e": {"Ba": 1.43, "Au": -0.22, "Si": 0.87, "Te": -0.47}, "mean_basin_volumes_Å3": {"Ba": 28.3, "Au": 29.1, "Si": 15.8, "Te": 36.2}}, "structure": {"cell": {"a": 7.493, "c": 8.805}, "sites": [["Ba", "2a", 0, 0, 0], ["Au", "4d", 0, 0.5, 0.25], ["Si", "2b", 0, 0, 0.5], ["Te", "8i", 0.1957, 0.1957, 0.3383]], "relaxed_in": "r²SCAN+rVV10", "starting_structure": "a calculated one from the Alexandria database"}, "ground_state": {"method": "r²SCAN+rVV10", "program": "our DFT code", "energy_above_hull_meV_per_atom": 115, "magnetic_order": "none"}, "notes_on_the_results": {"notes": ["The remaining notes are on the crystal's structure and ground state.", "Another structure of this formula, one from OQMD in space group I222, lies 76 meV per atom below the crystal."]}, "run_times": {"this_property": ["Our DFT code, r²SCAN+rVV10 single point with Bader charges (8 atoms, 7×7×7 k-mesh): 54 s on 4 vCPUs (Intel Xeon)."]}}